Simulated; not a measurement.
{"formula": "La8RuAg2", "space_group": "C2/m", "property": "plasma frequency and Fermi velocity", "method": {"name": "r²SCAN", "program": "The DFT code and BoltzTraP2 26.3.1", "known_error": "In our tests on 28 metals, its plasma frequencies missed the measured ones by 13% in the median and were mostly too high, most of all in the magnets Fe and FeSn, at 1.7 and 2.6 times the measured."}, "notes": ["BoltzTraP2 interpolated the bands from 3597 irreducible k-points. The sums over the Fermi surface are at 300 K, without spin–orbit coupling. The plasma frequency is Drude's, unscreened. All electrons are taken to have one mean free path λ, which isn't calculated. Correlations that make electrons heavier are left out."], "caution": "The crystal's structure or ground state is in some doubt; see the notes after the results.", "values": {"plasma_frequency_eV": 2.39, "rms_fermi_velocity_1e5_m_per_s": 2.57, "resistivity_times_mean_free_path_1e-16_ohm_m2": 24.1, "lowest_plasma_frequency_eV": 1.96, "highest_plasma_frequency_eV": 2.59, "resistivity_times_mean_free_path_along_best_axis_1e-16_ohm_m2": 20.5, "resistivity_times_mean_free_path_along_worst_axis_1e-16_ohm_m2": 34.0}, "structure": {"cell": {"a": 18.663, "b": 5.025, "c": 7.402, "beta": 91.87}, "sites": [["La", "4i", 0.0889, 0, 0.4764], ["La", "4i", 0.143, 0, -0.0028], ["La", "4i", 0.2858, 0, 0.6684], ["La", "4i", 0.4913, 0, 0.2255], ["Ru", "2a", 0, 0, 0], ["Ag", "4i", 0.316, 0, 0.2545]], "relaxed_in": "r²SCAN", "starting_structure": "a calculated one from the Alexandria database"}, "ground_state": {"method": "r²SCAN", "program": "dft", "energy_above_hull_meV_per_atom": 45, "magnetic_order": "none", "kind_of_order_is_decided_in_this_method": false}, "notes_on_the_results": {"notes": ["The plasma frequency is 2.59 eV at 23° from c, 2.57 along b and 1.96 at 3° from [101], with a root mean square of 2.39. On their own k-mesh, these sums have 1.04 states per eV and atom at the Fermi level.", "The resistivity times λ is 20.5 × 10⁻¹⁶ Ω m² at 24° from c, 21.5 along b and 34.0 at 4° from [101], with a harmonic mean of 24.1.", "The remaining notes are on the crystal's structure and ground state.", "The magnetic order is undecided, since the lowest states are too close to rank with confidence."]}, "run_times": {"this_property": ["r²SCAN single point with band energies, 11 runs (11 atoms, 162 k-points): from 24 s (bands at 65 k-points) to 98 s (bands at 1,199 k-points) on 16 vCPUs, summing to 9.8 min.", "BoltzTraP2, band interpolation and Boltzmann transport, 4 runs (11 atoms, 10 bands): from 3 s (65 irreducible k-points) to 9 s (1,274 irreducible k-points) on 4 vCPUs (AMD EPYC), summing to 18 s.", "BoltzTraP2, band interpolation and Boltzmann transport (11 atoms, 10 bands, 3,597 irreducible k-points): 29 s on 32 vCPUs (Intel Xeon).", "Together these used 2.9 vCPU-hours."]}}